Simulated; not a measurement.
{"formula": "NbCrB4", "space_group": "P6/mmm", "property": "altermagnetism and spin splitting", "method": {"name": "r²SCAN", "program": "dft", "known_error": "Its classing of a given order agreed with a second analysis for all 137 antiferromagnets in our tests, so it is as sure as the calculated order and structure."}, "notes": ["The remaining notes are on the crystal's structure and ground state.", "r²SCAN can give a metal moments that are too large, or that the real one lacks, and can choose the wrong order."], "values": {"is_altermagnet": false, "largest_spin_moment_within_a_sphere_μB": 2.39}, "structure": {"cell": {"a": 3.044, "c": 6.449}, "sites": [["Nb", "1a", 0, 0, 0], ["Cr", "1b", 0, 0, 0.5], ["B", "4h", "1/3", "2/3", 0.264]], "relaxed_in": "r²SCAN", "starting_structure": "a calculated one from the Open Quantum Materials Database"}, "ground_state": {"method": "r²SCAN", "program": "dft", "energy_above_hull_meV_per_atom": 0, "magnetic_order": "antiferromagnetic"}, "notes_on_the_results": {"notes": ["In the calculated order, spins are parallel out to 6.09 Å, and opposed in all of the Cr–Cr pairs at 6.45 Å and in all at 7.13 Å. The real crystal's pattern can be another.", "It isn't an altermagnet, since a translation takes one spin's atoms to the other's, which makes the two spins' bands the same at every k-point. None of the orders that were searched is one."]}}